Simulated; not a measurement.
{"film": "amorphous In–Ga–Zn oxide (In:Ga:Zn = 1:3:2)", "defect": "one H in an oxygen vacancy", "method": "Plane-wave PAW DFT in VASP 6.6.1, with the potentials In_d, Ga_d_GW, Zn, O and H, at 450 eV, in a periodic amorphous cell of about 72 metal atoms, made self-consistent at the one k-point (¼, ¼, ¼). Each run begins with a rough one in PBEsol, which in a charged cell gives a BRMIX warning, as it starts from neutral atoms. Every run is a single point at a structure that r²SCAN relaxed in our DFT code, in a cell that a learned potential had quenched. A defect's structure is a minimum from a search about one site. It needn't be the lowest there, nor its charge the stable one. The cell has one defect for about 100 O, and a uniform background cancels any charge. Its O are matched to the perfect film's by the least movement, which also names any vacant site, and a distance from the defect is from the nearest of that site and its H. r²SCAN and LAK are meta-GGAs, and HSE06 is a screened hybrid. A shift is a core electron's binding energy, as XPS sees it, less its element's mean in the perfect cell. An initial-state shift has no hole, and is that of the depth of r²SCAN's 1s level, for the metals too. A shift with the hole comes from the cost in total energy of taking an electron from one atom's O 1s, In 3d, Ga 2p or Zn 2p shell and out of the cell, while the valence electrons relax, without spin, and the atoms and the other core electrons are held. That cost less the 1s level's depth is set against its mean over eight O, or two atoms of that metal, drawn at random from the perfect cell, and the difference is added to the initial-state shift. A defect's cell is aligned with the perfect one on the levels of the half of the atoms that lie furthest from the defect. The atoms described are any hydroxyl's O, the nearest metal to any H on metal and, where electrons are trapped, the nearby metal or pair of metals whose spheres gain most s electrons in r²SCAN. Beside an H, those must also match the metals that hold the electrons in our DFT code. If that leaves no O or no metal, the most changed one is added, which is that within 4 Å whose 1s level the defect moves most, up or down. In, Ga and Zn count as bonded to O within 2.65, 2.35 and 2.5 Å, and to H within 2.45, 2.2 and 2.25, and H to O within 1.3.", "film's_making": "The film is modelled by 8 cubic, periodic and stoichiometric cells of 168 atoms, with no surface and no hydrogen of their own. A learned potential cooled each from a melt, at 10 K/ps from 1,900 to 700 K, at no pressure. r²SCAN relaxed the cells to zero pressure, though a cube keeps a shear stress of about 1 GPa, and aged them: it put a vacancy (neutral, and +2) or a proton at each O, or a hydride beside each metal atom, relaxed, undid that and relaxed again, and kept any form that was over 0.04 eV lower with no O–O or metal–metal bond. A wider search can still find lower ones. A sputtered or ALD film isn't made so, and its structure may differ.", "known_errors": "An initial-state shift can have the wrong sign beside a defect: in our first 450 or so defects, r²SCAN's hole added 0.4 to 1.0 eV at a hydroxyl, and took 0.3 to 1.0 eV from a metal with trapped electrons, 0.2 ± 0.1 from a hydride's metal and 0.1 ± 0.2 from an O beside a vacancy. Beside a charged defect that was alone, with no free carriers, the shifts would be roughly 0.2 eV higher for each positive charge and lower for each negative one, which can be 100% of them, and that isn't added. The few drawn atoms leave the zero of the shifts with a hole unsure by about 0.04 eV, or 8% of a shift of 0.5 eV. In five defects' cells, a cutoff of 600 eV or four k-points moved r²SCAN's shifts by at most 0.01 eV, or 2% of their mean size. Between gases, such shifts were within about 5% of those of PySCF with all electrons, though each metal had only two or three gases. No larger cell was tried, and no second code has repeated a film.", "lab_check": "Against hydroxyls' measured O 1s shifts in eight crystalline hydroxides and oxyhydroxides, r²SCAN's were 14% (0.16 eV) off on average, mostly too small, which passes our bar of 25%. LAK's and HSE06's were 12% off. In amorphous InGaZnO₄, ZnGa₂O₄ and ZnAl₂O₄, seven separations of O 1s from a metal's line, less the same in that metal's own oxide, were 92% (0.23 eV) off in r²SCAN, which misses that bar, though the sources themselves scatter by 0.1 to 0.3 eV. The shifts of metal–metal bonds in GaSe and InSe had the right sign and were 33% too small, but are too few for a test. No shift at a vacancy or a hydride was checked.", "series": "XPS shifts: single H atoms in oxygen vacancies in amorphous In–Ga–Zn oxide (In:Ga:Zn = 1:3:2)", "cell": {"name": "cell 1, site 87", "atoms_with_no_defect": "In12 Ga36 Zn24 O96", "side_Å": 12.82, "film's_density_g/cm³": 5.48}, "charge": "−1", "hydrogen_is": "H on metal", "metals_about_the_vacant_site_in_the_perfect_film": "In2GaZn", "atoms_within_4_Å_of_the_defect_or_described_below,_by_their_numbers_in_this_cell,_xyz_in_Å": "the vacant site: -0.54 -0.08 0.36; H 167: 0.00 0.00 0.00; In 9: 0.00 1.72 -0.71; In 8: 0.85 -1.11 1.41; Ga 16: -1.37 -1.85 -0.66; Zn 60: -2.40 0.16 1.66; O 153: -1.49 2.01 0.93; O 166: -0.64 0.39 2.72; O 117: -2.82 -0.87 0.03; O 134: -0.78 -2.46 1.03; O 139: 0.33 -2.00 -1.47; O 106: 2.38 0.42 0.94; O 123: 1.01 0.83 -2.56; O 148: -1.60 -0.33 -2.54; Zn 48: 0.33 -0.85 -3.04; O 131: 1.95 2.68 -0.57; Ga 17: 3.17 1.19 -0.74; Ga 22: -0.66 2.34 2.85; O 140: 2.29 -2.55 0.97; Ga 29: -2.09 1.47 -2.51; O 116: 0.82 -1.69 3.46; Ga 37: -0.92 -1.03 3.99; O 118: -2.62 -1.41 3.24; O 84: 3.55 -0.61 -1.25; Ga 24: 3.13 -2.31 -0.61; Ga 42: -4.23 -0.41 -1.07; Zn 69: -1.46 3.75 -1.67", "about_this_form": ["A wider search in r²SCAN has since found a lower form at this site and charge.", "Its H is bonded as at charge +1, and metals nearby trap the two further electrons. Except in Ga-rich films with no In, such forms nearly always lie over their site's form at +1 in HSE06, even with the Fermi level at the conduction edge."], "atoms": [{"line": "O 1s of atom 153", "is": "the most changed O within 4 Å", "neighbours_(and_how_many_O_each_metal_has)": "In at 2.11 Å (5 O), Ga at 2.12 Å (5 O), Zn at 2.18 Å (5 O), In at 2.24 Å (3 O)", "from_the_defect_Å": 2.36, "in_the_perfect_film": "Ga at 1.81 Å (4 O), Zn at 1.94 Å (5 O), In at 2.04 Å (5 O)", "moved_from_there_Å": 2.15, "initial-state_shift_in_r²SCAN_eV": -0.62, "of_which_the_change_from_the_perfect_film_eV": -0.41, "shift_with_the_hole_eV": {"r²SCAN": -1.09, "LAK": -1.11, "HSE06": -1.11}}, {"line": "In 3d of atom 9", "is": "the nearest metal to an H on metal", "neighbours": "O at 2.18, 2.24 and 2.29 Å; H at 1.86 Å; nearest metal Zn at 2.68 Å", "from_the_defect_Å": 1.86, "in_the_perfect_film": "O at 2.04, 2.06, 2.11, 2.14 and 2.61 Å; nearest metal Ga at 2.94 Å", "moved_from_there_Å": 0.48, "initial-state_shift_in_r²SCAN_eV": 0.77, "of_which_the_change_from_the_perfect_film_eV": 0.52, "shift_with_the_hole_eV": {"r²SCAN": 0.16, "LAK": 0.19, "HSE06": 0.15}}, {"line": "Ga 2p of atom 29", "is": "a metal with a share of the trapped electrons", "neighbours": "O at 1.87, 1.90 and 1.91 Å; nearest metal Zn at 2.51 Å", "from_the_defect_Å": 3.59, "in_the_perfect_film": "O at 1.81, 1.85, 1.88 and 1.88 Å; nearest metal Zn at 3.05 Å", "moved_from_there_Å": 0.19, "s_electrons_gained_in_r²SCAN": 0.08, "initial-state_shift_in_r²SCAN_eV": 0.62, "of_which_the_change_from_the_perfect_film_eV": 0.44, "shift_with_the_hole_eV": {"r²SCAN": 0.08, "LAK": 0.09, "HSE06": 0.08}}, {"line": "Zn 2p of atom 69", "is": "a metal with a share of the trapped electrons", "neighbours": "O at 1.92, 1.92 and 1.98 Å; nearest metal Ga at 2.51 Å", "from_the_defect_Å": 4.36, "in_the_perfect_film": "O at 1.94, 1.94, 1.95, 2.08 and 2.25 Å; nearest metal Ga at 2.76 Å", "moved_from_there_Å": 0.53, "s_electrons_gained_in_r²SCAN": 0.07, "initial-state_shift_in_r²SCAN_eV": 0.95, "of_which_the_change_from_the_perfect_film_eV": 1.59, "shift_with_the_hole_eV": {"r²SCAN": 0.25, "LAK": 0.19, "HSE06": 0.21}}], "other_atoms_within_4_Å": {"columns": "the atom (and its neighbours), its distance from the defect in Å, its initial-state shift in r²SCAN, and the change in that from the perfect film, in eV", "rows": ["In 8 (5 O and 1 H, was 5 O) 1.98 0.20 0.31", "Ga 16 (4 O, was 6 O) 2.21 0.00 0.45", "Zn 60 (5 O) 2.28 -0.11 -0.05", "O 166 (InGa2Zn, was Ga2Zn) 2.41 -0.03 0.29", "O 117 (Ga2Zn) 2.43 0.12 0.40", "O 134 (InGaZn, was InGaZn2) 2.49 -0.30 0.23", "O 139 (Ga2Zn) 2.50 -0.15 0.17", "O 106 (InGa2, was In2Ga2) 2.59 0.02 -0.12", "O 123 (InGaZn) 2.87 -0.49 -0.24", "O 148 (Ga2Zn, was Ga3Zn) 3.03 0.11 -0.01", "Zn 48 (4 O) 3.17 -0.12 -0.07", "O 131 (In2Ga2) 3.36 0.46 0.04", "Ga 17 (5 O) 3.46 0.38 -0.01", "Ga 22 (5 O, was 4 O) 3.47 -0.12 -0.03", "O 140 (InGaZn) 3.56 -0.29 -0.16", "O 116 (InGa2Zn) 3.75 0.09 -0.13", "Ga 37 (5 O) 3.77 0.34 0.00", "O 118 (Ga2Zn2) 3.79 0.35 0.07", "O 84 (Ga3) 3.81 0.27 0.00", "Ga 24 (4 O) 3.94 -0.42 -0.02", "Ga 42 (4 O) 3.97 0.30 0.20"]}, "initial-state_shifts_in_r²SCAN_of_the_cell's_95_O": {"mean_change_from_the_perfect_film_of_the_13_within_4_Å_eV": 0.01, "greatest_eV": {"here": 0.87, "at_the_same_sites_in_the_perfect_film": 0.8}, "number_over_+0.8_eV": {"here": 2, "at_the_same_sites_in_the_perfect_film": 0}}, "rough_addition_to_the_shifts_beside_the_defect_if_it_were_alone,_with_no_background_or_free_carriers,_as_a_point_charge_in_the_film's_calculated_static_permittivity_eV": -0.24, "mean_seconds_for_one_hole_on_16_vCPUs,_with_the_last_two_starting_from_r²SCAN's_orbitals": {"the start in PBEsol": 306, "r²SCAN": 519, "LAK": 502, "HSE06": 2808}, "run_times": ["r²SCAN ground state, with core levels and field gradients, in VASP, 2 runs (168 atoms): 764 to 804 s each on 16 vCPUs (AMD EPYC).", "single points with a core hole in r²SCAN, then LAK, then HSE06, in VASP, 4 runs (168 atoms): 3,632 to 4,496 s each on 16 vCPUs (AMD EPYC).", "LAK ground state, with core levels and field gradients, in VASP (168 atoms): 646 s on 16 vCPUs (Intel Xeon).", "HSE06 ground state, with core levels and field gradients, in VASP (168 atoms): 3,385 s on 16 vCPUs (Intel Xeon)."]}